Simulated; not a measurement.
{"formula": "Y4RuSe2", "space_group": "Cmcm", "property": "electric field gradients and quadrupole couplings", "method": {"name": "r²SCAN+rVV10", "program": "dft", "known_error": "In our tests on 74 crystals, 83 quadrupole couplings of various elements lay typically 10% from the measured ones, and within 25% four times in five, though small ones can be far off."}, "notes": ["The gradients are for atoms at rest. Vzz is the tensor's principal value of largest size. A coupling is the size of eQVzz/h, for the isotope's tabulated quadrupole moment Q (Stone, IAEA, INDC(NDS)-0833, 2021). A site's number counts its element's sites in the structure's order."], "caution": "Some of these results are doubtful; see the notes after them.", "structure": {"cell": {"a": 3.847, "b": 13.059, "c": 14.05}, "sites": [["Y", "4a", 0, 0, 0], ["Y", "4c", 0, 0.4512, 0.25], ["Y", "8f", 0, 0.2949, 0.6318], ["Ru", "4c", 0, 0.1007, 0.25], ["Se", "8f", 0, 0.3584, 0.0638]], "relaxed_in": "r²SCAN+rVV10", "starting_structure": "a calculated one from the Alexandria database"}, "values": {"sites": {"Y1": {"Vzz_1e21_V_per_m2": -1.32, "asymmetry": 0.28}, "Y2": {"Vzz_1e21_V_per_m2": -2.16, "asymmetry": 0.28}, "Y3": {"Vzz_1e21_V_per_m2": 4.54, "asymmetry": 0.78}, "Ru": {"Vzz_1e21_V_per_m2": -11.6, "asymmetry": 0.02, "Vzz_axis": "along c", "isotope": "101Ru", "quadrupole_coupling_size_MHz": 129, "highest_NQR_line_MHz": 38.6}, "Se": {"Vzz_1e21_V_per_m2": 1.67, "asymmetry": 0.75}}}, "ground_state": {"method": "r²SCAN+rVV10", "program": "dft", "energy_above_hull_meV_per_atom": 75, "magnetic_order": "none"}, "notes_on_the_results": {"notes": ["By Löwdin's projections, Ru's d orbitals hold 7.56 electrons, and dxy + dx²−y² − (dxz + dyz)/2 − dz² is +0.08, with z along the axis of Vzz. These counts move charge from anions to cations, so they compare only between sites with like neighbours, and to about 0.03 electron. A positive imbalance makes Vzz more positive, but uneven p orbitals, which aren't counted, often outweigh it.", "At Y1, Y2, Y3 and Se, a coarser mesh of k-points may change the gradient by up to a quarter, or by 0.04 × 10²¹ V/m² where it is small."]}, "run_times": {"this_property": ["r²SCAN+rVV10 single point with electric field gradients, 2 runs (14 atoms): 16 s (324 k-points) and 29 s (576 k-points) on 16 vCPUs (AMD EPYC).", "r²SCAN+rVV10 single point (14 atoms, 324 k-points): 35 s on 16 vCPUs (Intel Xeon).", "Together these used 21 vCPU-minutes."]}}